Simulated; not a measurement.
{"material": "amorphous SiO₂/largely crystalline HfO₂ with an oxide layer of 75% Ti and 25% Nb", "family": "dipole layers between amorphous silica and largely crystalline hafnia", "design": {"dopant": "Ti", "codopant": "Nb", "share": 25}, "added_cations_1e14_per_cm2": {"Nb": 1.81, "Ti": 5.44}, "method": "Learned potentials made this structure. NEP89 quenched the two films, and PET-MAD relaxed them, and then, with every mass set to 25 u, melted the middle of the stack at 5000 K, held it at 3200 K for 4.5 ps, cooled it to 1400 K in 9 ps and then to 100 K, and relaxed it. r²SCAN at 500 eV (PAW, Γ point, dipole correction) then relaxed it for up to 12 steps, towards 0.12 eV/Å. Atoms tagged 0 stayed where the potentials put them, and those tagged 2 moved as one body. The undoped stacks' and crystalline oxides' values were calculated beforehand in the DFT code, with the same PAW files. A threshold shift is the vacuum step of a blank, which is the same stack with a layer of HfO₂, less this stack's.", "check_against_measurements": "This method missed its check: for six elements, differences between mean shifts were 0.32 V off, where 0.25 was allowed and predicting no change gives 0.44. That supports a large change's direction, and not its size. The other quantities are unchecked. No measured shift was compared for Nb. Measured with Ti alone, in other stacks: about +0.25 V for 1 nm of its oxide (Maeng et al., Applied Physics Letters 96, 082905, 2010).", "limits": "There is no silicon channel, gate metal or fixed charge, and the layer was put at the interface by hand. The potentials have no explicit long-range electrostatics. PET-MAD's energies favour large dipoles more than r²SCAN's do, so it probably exaggerates differences between layers. The slab's free faces can set its gap. The melt's height is fixed by an assumed volume for each oxide, which the added thickness mostly repeats.", "note": "This is one small glass. Its step scatters from glass to glass by 0.6 to 1.2 V, depending on the layer, so only the mean of many is a prediction. A state's shares are as the DFT code divides it among the atoms, and another division would give other shares.", "zero_of_the_shifts": "The blank only adds HfO₂ to HfO₂, which should shift nothing, yet its vacuum step lies 0.26 ± 0.05 V from that of the stack with no layer, for an unknown cause. So the zero of these shifts is unsure by about that much, and those from the blank were mostly more negative than the measured ones. This layer's mean shift is negative from the blank and positive from the stack with no layer, so the calculation doesn't show which way it moves a threshold.", "threshold_shift_of_all_cells_V": {"mean": -0.107, "standard_error": 0.066, "cells": 125, "mean_from_the_stack_with_no_layer": 0.155}, "r2SCAN": {"vacuum_step_hafnia_less_silica_eV": -1.412, "slab_gap_eV": 3.181, "highest_filled_state_shares": {"O": 0.95, "Si": 0.0, "Hf": 0.02, "Ti": 0.02, "Nb": 0.0}, "lowest_empty_state_shares": {"O": 0.27, "Si": 0.0, "Hf": 0.05, "Ti": 0.37, "Nb": 0.3}, "threshold_shift_V": -0.494, "largest_force_left_eV_per_angstrom": 0.097, "dopants": {"Nb": {"effective_coordination_number": 5.59, "oxygen_bond_angstrom": 1.978, "share_of_its_oxygens_on_Si": 0.17, "share_of_its_oxygens_on_Hf": 0.83}, "Ti": {"effective_coordination_number": 4.28, "oxygen_bond_angstrom": 1.86, "share_of_its_oxygens_on_Si": 0.25, "share_of_its_oxygens_on_Hf": 0.71}}, "Si_O_Si_bridges": 42, "oxygens_on_one_Si": 12, "O_O_bonds": 0}, "structure_from_the_learned_potentials": {"cell_angstrom": [10.5, 10.5, 29.0], "elements": "O O O O O Si O Si O O O O Si O Si O Si O Si O O O O Si O Si Si Si O Si O O O Si O Si Si O Si Si O O Si O O Si O Si O O O O O O O Si Si O O O O Si O O O O O O Si O O Si O Hf O O O O Hf Hf O O Hf O O Hf O O Hf O Hf O O O O O Hf O Hf O O O O O O O Hf O O O Hf Hf Hf O O Hf O Hf Hf O O O Hf Hf Hf O O O O O O Hf Hf Hf O O Hf O O O O O O Hf O Ti O Nb O O Ti O Nb Ti O O O O Ti O O Ti Ti O O O O O O", "tags": "0001011101010110011000000001011011100000001011011100110001011111101111011222212112112211212122221211222212212112211212122211112221121112111112121111111111111111111111111", "positions_angstrom": [[1.98, 3.914, 7.839], [7.871, 2.614, 7.957], [5.545, 5.747, 6.461], [2.921, 6.682, 10.539], [4.013, 0.08, 5.881], [0.752, 1.146, 11.977], [3.513, 3.942, 10.353], [9.596, 3.494, 13.174], [9.98, 6.447, 5.079], [6.438, 0.632, 12.019], [4.756, 4.007, 8.229], [5.623, 10.233, 14.458], [0.583, 4.335, 8.569], [6.883, 10.028, 9.663], [2.863, 8.19, 11.149], [0.914, 9.46, 8.819], [7.845, 2.907, 6.342], [10.385, 2.521, 12.113], [2.069, 10.467, 9.417], [8.814, 4.104, 5.821], [8.344, 1.584, 5.507], [6.611, 7.559, 8.138], [1.002, 4.284, 5.425], [5.262, 9.753, 6.497], [1.362, 9.98, 6.305], [8.335, 0.04, 6.029], [10.143, 5.045, 5.92], [0.151, 8.953, 12.77], [5.351, 8.254, 5.874], [1.421, 5.206, 13.616], [10.299, 10.316, 11.95], [2.798, 0.661, 8.133], [8.499, 4.327, 10.029], [6.751, 10.189, 13.319], [9.682, 3.01, 14.718], [9.176, 7.733, 5.718], [5.084, 4.227, 6.659], [10.095, 8.07, 7.014], [2.203, 3.553, 6.251], [0.196, 9.522, 7.37], [6.27, 3.27, 6.091], [4.989, 9.603, 8.084], [6.697, 0.95, 10.448], [9.394, 0.018, 7.284], [6.029, 4.222, 10.721], [4.952, 3.472, 9.764], [2.123, 1.965, 5.946], [2.467, 5.116, 10.743], [6.783, 8.612, 12.826], [3.231, 7.368, 18.278], [6.756, 10.362, 6.368], [8.835, 9.25, 5.1], [4.024, 8.38, 12.276], [5.489, 7.907, 10.32], [10.26, 2.956, 8.741], [2.582, 0.539, 6.533], [6.294, 7.138, 6.591], [3.057, 9.396, 10.114], [7.734, 7.048, 5.91], [8.11, 3.798, 12.569], [8.13, 1.743, 10.294], [7.493, 4.631, 11.29], [0.376, 9.526, 14.318], [2.249, 4.848, 12.305], [1.567, 1.045, 10.545], [10.331, 5.324, 7.522], [5.451, 1.897, 9.87], [1.047, 4.994, 9.959], [8.721, 2.88, 9.295], [7.309, 6.157, 11.776], [3.7, 4.014, 5.843], [6.001, 8.779, 9.071], [5.192, 2.518, 20.286], [1.692, 7.374, 22.393], [5.189, 0.691, 23.921], [10.441, 1.004, 22.094], [5.188, 3.498, 23.859], [4.633, 4.063, 14.844], [8.692, 2.124, 22.388], [8.351, 1.32, 18.427], [9.905, 5.647, 15.744], [1.689, 0.691, 23.916], [3.418, 3.626, 19.808], [9.95, 0.134, 18.954], [5.193, 8.751, 23.867], [5.192, 7.375, 22.397], [4.231, 0.015, 19.366], [1.726, 9.884, 19.287], [3.442, 10.04, 23.492], [1.624, 7.594, 20.297], [10.443, 10.042, 23.49], [0.273, 0.174, 16.41], [3.441, 1.005, 22.101], [8.692, 5.938, 23.918], [5.187, 5.937, 23.92], [6.945, 8.783, 21.916], [1.303, 0.962, 18.086], [10.441, 6.257, 22.099], [8.85, 6.715, 14.494], [5.057, 7.572, 20.122], [1.69, 5.938, 23.914], [3.441, 6.258, 22.098], [1.688, 3.498, 23.853], [6.941, 6.259, 22.105], [8.195, 0.456, 16.649], [3.435, 3.528, 21.903], [10.439, 4.787, 23.483], [1.876, 6.676, 14.138], [10.441, 8.778, 21.912], [10.205, 5.069, 18.278], [10.398, 3.624, 19.776], [3.437, 4.788, 23.485], [5.19, 2.123, 22.392], [8.821, 2.374, 20.239], [1.752, 4.87, 19.923], [6.943, 10.041, 23.497], [6.881, 0.362, 19.213], [1.69, 2.123, 22.385], [4.663, 9.675, 16.087], [1.694, 8.749, 23.862], [8.69, 3.499, 23.857], [10.436, 3.529, 21.9], [1.506, 6.302, 18.54], [0.192, 3.923, 16.256], [10.464, 8.912, 19.807], [10.307, 2.559, 17.912], [6.939, 3.532, 21.906], [6.941, 1.009, 22.107], [8.693, 8.75, 23.87], [7.071, 5.901, 14.804], [3.03, 9.488, 14.573], [6.939, 4.788, 23.489], [6.752, 4.071, 19.827], [3.415, 8.82, 19.818], [8.815, 7.634, 20.231], [8.696, 0.692, 23.918], [3.349, 3.69, 16.288], [1.608, 2.273, 19.962], [4.913, 4.987, 19.595], [8.674, 4.942, 20.16], [8.645, 8.274, 15.658], [3.45, 8.781, 21.911], [4.731, 5.478, 16.927], [8.692, 7.377, 22.398], [2.784, 10.425, 16.795], [9.079, 10.012, 15.461], [5.59, 8.348, 17.452], [5.233, 6.77, 18.31], [3.743, 2.727, 18.052], [8.212, 0.027, 13.927], [8.837, 6.328, 18.945], [1.685, 1.119, 13.336], [1.719, 0.304, 15.118], [3.368, 7.72, 13.925], [1.529, 8.39, 12.072], [4.766, 6.322, 13.254], [6.958, 2.882, 18.305], [7.082, 6.0, 18.479], [5.384, 1.225, 18.685], [10.394, 7.548, 18.302], [4.452, 7.556, 15.342], [5.871, 7.332, 12.011], [5.318, 5.743, 15.0], [5.339, 0.805, 16.937], [1.852, 2.151, 16.184], [1.992, 4.868, 17.169], [1.729, 4.16, 14.802], [9.599, 7.778, 12.939], [10.318, 5.019, 13.19]]}, "structure_after_r2SCAN": {"cell_angstrom": [10.5, 10.5, 29.0], "elements": "O O O O O Si O Si O O O O Si O Si O Si O Si O O O O Si O Si Si Si O Si O O O Si O Si Si O Si Si O O Si O O Si O Si O O O O O O O Si Si O O O O Si O O O O O O Si O O Si O Hf O O O O Hf Hf O O Hf O O Hf O O Hf O Hf O O O O O Hf O Hf O O O O O O O Hf O O O Hf Hf Hf O O Hf O Hf Hf O O O Hf Hf Hf O O O O O O Hf Hf Hf O O Hf O O O O O O Hf O Ti O Nb O O Ti O Nb Ti O O O O Ti O O Ti Ti O O O O O O", "tags": "0001011101010110011000000001011011100000001011011100110001011111101111011222212112112211212122221211222212212112211212122211112221121112111112121111111111111111111111111", "positions_angstrom": [[1.98, 3.914, 7.839], [7.871, 2.614, 7.957], [5.545, 5.747, 6.461], [2.966, 6.613, 10.48], [4.013, 0.08, 5.881], [0.749, 1.078, 11.934], [3.497, 3.864, 10.338], [9.572, 3.411, 13.103], [9.98, 6.447, 5.079], [6.412, 0.587, 11.988], [4.756, 4.007, 8.229], [5.638, 10.146, 14.428], [0.583, 4.335, 8.569], [6.904, 10.002, 9.649], [2.864, 8.124, 11.086], [0.914, 9.46, 8.819], [7.845, 2.907, 6.342], [10.367, 2.442, 12.052], [2.088, 10.439, 9.405], [8.814, 4.104, 5.821], [8.344, 1.584, 5.507], [6.611, 7.559, 8.138], [1.002, 4.284, 5.425], [5.262, 9.753, 6.497], [1.362, 9.98, 6.305], [8.335, 0.04, 6.029], [10.143, 5.045, 5.92], [0.14, 8.865, 12.677], [5.351, 8.254, 5.874], [1.389, 5.144, 13.563], [10.31, 10.242, 11.868], [2.798, 0.661, 8.133], [8.481, 4.313, 10.012], [6.746, 10.129, 13.268], [9.642, 2.921, 14.641], [9.176, 7.733, 5.718], [5.084, 4.227, 6.659], [10.095, 8.07, 7.014], [2.203, 3.553, 6.251], [0.196, 9.522, 7.37], [6.27, 3.27, 6.091], [4.989, 9.603, 8.084], [6.702, 0.924, 10.426], [9.394, 0.018, 7.284], [6.008, 4.193, 10.709], [4.944, 3.432, 9.747], [2.123, 1.965, 5.946], [2.479, 5.061, 10.717], [6.768, 8.549, 12.784], [3.113, 7.243, 18.181], [6.756, 10.362, 6.368], [8.835, 9.25, 5.1], [4.003, 8.314, 12.233], [5.486, 7.886, 10.297], [10.26, 2.956, 8.741], [2.582, 0.539, 6.533], [6.294, 7.138, 6.591], [3.074, 9.342, 10.068], [7.734, 7.048, 5.91], [8.077, 3.714, 12.527], [8.134, 1.718, 10.278], [7.474, 4.585, 11.271], [0.369, 9.421, 14.229], [2.268, 4.809, 12.281], [1.609, 1.013, 10.537], [10.331, 5.324, 7.522], [5.458, 1.864, 9.842], [1.042, 4.971, 9.967], [8.723, 2.868, 9.289], [7.308, 6.101, 11.794], [3.7, 4.014, 5.843], [6.004, 8.774, 9.062], [5.056, 2.414, 20.18], [1.536, 7.275, 22.286], [5.033, 0.592, 23.814], [10.285, 0.906, 21.987], [5.032, 3.4, 23.752], [4.601, 3.949, 14.769], [8.536, 2.025, 22.281], [8.256, 1.228, 18.305], [9.896, 5.584, 15.623], [1.533, 0.593, 23.809], [3.286, 3.533, 19.709], [9.847, 0.055, 18.878], [5.037, 8.653, 23.76], [5.037, 7.276, 22.29], [4.126, -0.118, 19.292], [1.607, 9.752, 19.158], [3.286, 9.941, 23.385], [1.476, 7.486, 20.184], [10.287, 9.943, 23.383], [0.222, 0.056, 16.33], [3.285, 0.907, 21.994], [8.536, 5.84, 23.811], [5.031, 5.839, 23.813], [6.79, 8.684, 21.808], [1.226, 0.872, 18.016], [10.285, 6.159, 21.991], [8.81, 6.614, 14.375], [4.912, 7.451, 20.036], [1.534, 5.839, 23.807], [3.285, 6.16, 21.991], [1.532, 3.4, 23.746], [6.785, 6.16, 21.998], [8.127, 0.344, 16.536], [3.279, 3.429, 21.796], [10.283, 4.689, 23.376], [1.829, 6.61, 14.105], [10.285, 8.68, 21.805], [10.077, 4.967, 18.171], [10.269, 3.528, 19.676], [3.281, 4.689, 23.377], [5.034, 2.025, 22.284], [8.675, 2.292, 20.127], [1.611, 4.774, 19.818], [6.787, 9.942, 23.389], [6.8, 0.256, 19.103], [1.534, 2.024, 22.278], [4.62, 9.583, 16.02], [1.539, 8.651, 23.755], [8.534, 3.401, 23.75], [10.28, 3.43, 21.793], [1.374, 6.202, 18.428], [0.128, 3.836, 16.17], [10.331, 8.81, 19.694], [10.214, 2.463, 17.817], [6.783, 3.434, 21.798], [6.786, 0.91, 22.0], [8.537, 8.652, 23.763], [7.044, 5.779, 14.775], [3.02, 9.408, 14.498], [6.784, 4.69, 23.382], [6.632, 3.962, 19.722], [3.279, 8.696, 19.725], [8.681, 7.535, 20.125], [8.54, 0.594, 23.811], [3.289, 3.588, 16.202], [1.481, 2.17, 19.881], [4.784, 4.875, 19.488], [8.555, 4.85, 20.073], [8.598, 8.172, 15.539], [3.294, 8.683, 21.804], [4.628, 5.376, 16.833], [8.537, 7.279, 22.291], [2.725, 10.323, 16.727], [9.051, 9.906, 15.374], [5.504, 8.258, 17.408], [5.109, 6.663, 18.227], [3.614, 2.61, 17.971], [8.227, -0.036, 13.828], [8.706, 6.225, 18.854], [1.667, 1.043, 13.296], [1.677, 0.204, 15.057], [3.347, 7.632, 13.874], [1.502, 8.289, 11.966], [4.742, 6.247, 13.197], [6.852, 2.787, 18.202], [6.949, 5.872, 18.404], [5.282, 1.098, 18.619], [10.257, 7.452, 18.19], [4.434, 7.46, 15.286], [5.852, 7.274, 11.974], [5.283, 5.621, 14.925], [5.242, 0.733, 16.864], [1.775, 2.047, 16.1], [1.917, 4.738, 17.111], [1.693, 4.083, 14.736], [9.581, 7.697, 12.84], [10.302, 4.932, 13.1]]}, "run_times": ["melt and quench of 2 cells with the learned potential PET-MAD, 64 runs (169 atoms): 2,472 to 5,498 s each on 4 vCPUs (AMD EPYC, Intel Xeon).", "r²SCAN relaxation, 127 runs (169 atoms): 113 to 826 s each on 16 vCPUs (AMD EPYC, Intel Xeon).", "HSE06 single point, 4 runs (169 atoms): 507 to 950 s each on 16 vCPUs (AMD EPYC, Intel Xeon)."]}